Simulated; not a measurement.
{"formula": "LaNi2Au3", "space_group": "Imm2", "property": "relaxed structure and formation energy", "method": {"name": "r²SCAN", "program": "our DFT code", "known_error": "On alloys and other crystals with few anions or none in our tests, it missed measured formation enthalpies by 0.05 eV per atom and volumes by 1.5% on average. Its competing phases and elements may have used any of our builds. Put on one zero, their energies agreed within 0.13 meV per atom in nine of ten, but about one magnetic run in fifty ended in another state."}, "notes": ["A learned potential took the relaxation's first steps, and DFT finished it. No distortion of lower symmetry was looked for, except any that an order of spins or orbitals brings, so the crystal may be unstable against one.", "The values with spin–orbit coupling rest on a further run, with no atom moved. All the others leave it out. In our tests on six compounds, our DFT code and VASP differed by 0.01 eV per atom on average in the coupling's effect on the formation energy.", "The hull is built from a list of measured and predicted phases of these elements, in the same method. Most of those were relaxed by a learned potential and then loosely by DFT, which in a few left the potential's cell as it was.", "In our tests the cohesive energies of 22 transition metals missed by 0.4 eV per atom on average, and a compound carries its elements' errors in proportion.", "The states at the Fermi level are averaged over about 0.1 eV.", "A label such as Au1 counts that element's sites, in the structure's order.", "The formation energy is relative to double hcp La, ferromagnetic fcc Ni and fcc Au."], "values": {"formation_energy_eV_per_atom": -0.423, "energy_above_hull_meV_per_atom": 93, "cohesive_energy_eV_per_atom": 4.34, "band_gap_eV": 0.0, "states_at_fermi_level_per_eV_per_atom": 0.25, "unenhanced_sommerfeld_coefficient_mJ_per_K2_per_mol_of_atoms": 0.6, "density_g_per_cm3": 13.37, "volume_Å3_per_atom": 17.53, "magnetic_order": "none", "formation_energy_with_spin_orbit_eV_per_atom": -0.436, "band_gap_with_spin_orbit_eV": 0.0, "states_at_fermi_level_with_spin_orbit_per_eV_per_atom": 0.25, "dimensions_of_bonding": 3, "is_polar": true, "nearest_neighbours_Å": {"Ni–Ni": 2.59, "Ni–Au": 2.6, "La–Ni": 3.02}, "neighbours": {"La": "6 Ni (2 at 3.02 and 4 at 3.17 Å) and 10 Au at 3.10 to 3.30 Å", "Ni": "2 Ni at 2.59 and 2.70 Å, 7 Au (5 at 2.60 to 2.88 and 2 at 3.23 Å) and 3 La (1 at 3.02 and 2 at 3.17 Å) [icosahedron]", "Au1": "6 Ni (2 at 2.88 and 4 at 3.23 Å), 6 Au (4 at 3.09 and 2 at 3.12 Å) and 4 La (2 at 3.20 and 2 at 3.30 Å)", "Au2": "4 Ni (2 at 2.60 and 2 at 2.66 Å), 5 Au (2 at 2.73 to 2.76 and 3 at 3.09 to 3.12 Å) and 3 La (2 at 3.10 and 1 at 3.11 Å) [icosahedron]"}, "lowest_mixture_of_other_formulas": [{"formula": "LaAu3", "space_group": "P2_1/m", "share_of_atoms": 0.667, "formation_energy_eV_per_atom": -0.774, "structure_is_from": "our own calculations"}, {"formula": "Ni", "share_of_atoms": 0.333}], "energy_above_that_mixture_meV_per_atom": 93}, "structure": {"cell": {"a": 5.487, "b": 5.29, "c": 7.249}, "sites": [["La", "2a", 0, 0, 0], ["Ni", "4d", 0, 0.2551, 0.3721], ["Au", "2b", 0, 0.5, 0.7277], ["Au", "4c", 0.2489, 0, 0.6145]], "relaxed_in": "r²SCAN", "before_relaxation": {"source": "a guess, made by putting other elements into a structure that a learned potential had relaxed, and scaling its cell", "space_group": "Imm2", "cell": {"a": 5.297, "b": 5.357, "c": 7.455}, "sites": [["La", "2a", 0, 0, 0], ["Ni", "4d", 0, 0.2491, 0.3677], ["Au", "2b", 0, 0.5, 0.7398], ["Au", "4c", 0.2495, 0, 0.617]]}}, "notes_on_the_results": {"notes": ["Another structure of this formula, one built by analogy with a form of LaNi₂Cu₃, in space group P6/mmm, lies 37 meV per atom above the crystal.", "No lower state came from starting with parallel spins.", "It has no gap, as the valence and conduction bands overlap, by at least 0.39 eV.", "With spin–orbit coupling it has no gap, as the valence and conduction bands overlap by at least 0.38 eV. Without it there is none, as they overlap by at least 0.39 eV. The two overlaps come from different k-points, so a change in them needn't all be the coupling's."]}, "run_times": {"relaxation_and_ground_state": ["The learned potential PET-OMat, first guess at the structure, which DFT may not use (6 atoms): 8 s on 4 vCPUs (AMD EPYC).", "Our DFT code, r²SCAN single point, 5 runs (6 atoms): from 11 s (108 k-points, spin-polarised) to 21 s (10×10×10 k-mesh) on 4 vCPUs (AMD EPYC), summing to 82 s.", "Our DFT code, r²SCAN relaxation (6 atoms, 7×7×7 k-mesh, 5 steps): 16 s on 4 vCPUs (AMD EPYC).", "Our DFT code, r²SCAN single point with band energies, 2 runs (6 atoms, 432 k-points): 12 s (bands at 326 k-points) and 32 s (bands at 1,166 k-points) on 16 vCPUs (AMD EPYC).", "Our DFT code, r²SCAN single point with band energies (6 atoms, 432 k-points, bands at 26 k-points): 12 s on 4 vCPUs (AMD EPYC).", "Our DFT code, r²SCAN single point with density of states (6 atoms, 6×6×6 k-mesh, 12×12×12 k-mesh for the density of states): 17 s on 4 vCPUs (AMD EPYC).", "Our DFT code, r²SCAN+SOC single point with density of states (6 atoms, 6×6×6 k-mesh, 12×12×12 k-mesh for the density of states): 34 s on 16 vCPUs (AMD EPYC).", "Our DFT code, r²SCAN+SOC single point with band energies (6 atoms, 6×6×6 k-mesh, bands at 12 k-points): 28 s on 4 vCPUs (AMD EPYC).", "Together these used 32 vCPU-minutes."]}}